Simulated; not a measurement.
{"formula": "RbBCl3", "space_group": "Pnnm", "property": "relaxed structure and formation energy", "method": {"name": "r²SCAN+rVV10", "program": "dft"}, "notes": ["A learned potential took the relaxation's first steps, and DFT finished it. No distortion of lower symmetry was looked for, except any that an order of spins or orbitals brings, so the crystal may be unstable against one.", "The hull is built from a list of measured and predicted phases of these elements, in the same method. Most of those were relaxed by a learned potential and then loosely by DFT, which in a few left the potential's cell as it was.", "A label such as Cl1 counts that element's sites, in the structure's order.", "The formation energy is relative to bcc Rb, α-rhombohedral B and Cl₂ molecules.", "Our list of phases has no other structure of this formula, so none was compared.", "The gap of a halide in r²SCAN+rVV10 is typically 25 to 35% too narrow, by our tests."], "values": {"formation_energy_eV_per_atom": -1.604, "energy_above_hull_meV_per_atom": 16, "cohesive_energy_eV_per_atom": 3.82, "band_gap_eV": 5.33, "gap_is_direct": false, "least_direct_gap_eV": 5.43, "density_g_per_cm3": 2.78, "volume_Å3_per_atom": 24.18, "magnetic_order": "none", "dimensions_of_bonding": 3, "is_polar": false, "nearest_neighbours_Å": {"B–B": 1.7, "B–Cl": 1.9, "Rb–Cl": 3.38}, "neighbours": {"Rb": "12 Cl at 3.38 to 3.79 Å and 1 B at 3.68 Å [3 more B at 3.95 to 4.06 Å]", "B": "1 B at 1.70 Å and 3 Cl at 1.90 Å", "Cl1": "1 B at 1.90 Å and 4 Rb (2 at 3.39, 1 at 3.48 and 1 at 3.79 Å)", "Cl2": "1 B at 1.90 Å and 4 Rb at 3.38 to 3.69 Å"}, "lowest_mixture_of_other_formulas": [{"formula": "RbBCl4", "space_group": "Pnma", "share_of_atoms": 0.646, "formation_energy_eV_per_atom": -1.622, "structure_is_from": "OQMD"}, {"formula": "Rb2B12Cl12", "space_group": "R-3", "share_of_atoms": 0.2, "formation_energy_eV_per_atom": -1.104, "structure_is_by_analogy": true}, {"formula": "RbCl", "space_group": "Pm-3m", "share_of_atoms": 0.154, "formation_energy_eV_per_atom": -2.282, "structure_is_from": "the Materials Project"}], "energy_above_that_mixture_meV_per_atom": 16}, "structure": {"cell": {"a": 7.26, "b": 9.838, "c": 6.771}, "sites": [["Rb", "4g", 0.0204, 0.2469, 0], ["B", "4g", 0.4027, 0.5479, 0], ["Cl", "4g", 0.4585, 0.7362, 0], ["Cl", "8h", 0.2443, 0.0118, 0.2743]], "relaxed_in": "r²SCAN+rVV10", "before_relaxation": {"source": "a calculated one from the Alexandria database", "space_group": "Pnnm", "cell": {"a": 7.585, "b": 10.257, "c": 7.009}, "sites": [["Rb", "4g", 0.0236, 0.2492, 0], ["B", "4g", 0.4054, 0.546, 0], ["Cl", "4g", 0.4548, 0.7279, 0], ["Cl", "8h", 0.2368, 0.012, 0.2819]]}}, "notes_on_the_results": {"notes": ["The RbCl in the mixture lies 5 meV per atom below its usual form, which is in space group Fm-3m (COD 9009736).", "The relaxed crystal is itself among the listed phases, one from Alexandria.", "No moments survive from a start with parallel spins.", "The band gap is indirect, from the zone-boundary point k = (0.5, 0.5, 0.5) to the zone-boundary point k = (0, 0.5, 0.5). The least direct gap lies at the zone-boundary point k = (0.5, 0.5, 0). Here k is in the reciprocal axes of the conventional cell."], "on_the_method": {"known_error": "On compounds with a large volume per atom in our tests, it missed measured formation enthalpies by 0.06 eV per atom and volumes by 1.7% on average. Its competing phases and elements may have used any of our builds. Put on one zero, their energies agreed within 0.13 meV per atom in nine of ten, but about one magnetic run in fifty ended in another state."}}, "run_times": {"relaxation_and_ground_state": ["The learned potential PET-MAD, first guess at the structure, which DFT may not use (20 atoms): 13 s on 4 vCPUs (Intel Xeon).", "r²SCAN+rVV10 single point (20 atoms, 24 k-points, spin-polarised): 24 s on 4 vCPUs (AMD EPYC).", "r²SCAN+rVV10 single point (20 atoms, 90 k-points): 8 s on 16 vCPUs (AMD EPYC).", "r²SCAN+rVV10 relaxation (20 atoms, 24 k-points, 6 steps): 11 s on 16 vCPUs (AMD EPYC).", "r²SCAN+rVV10 single point with band energies, 2 runs (20 atoms, 24 k-points): 7 s (bands at 33 k-points) and 15 s (bands at 58 k-points) on 16 vCPUs (AMD EPYC).", "Together these used 13 vCPU-minutes."]}}